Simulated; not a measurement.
{"formula": "BaSr3Sb2O", "space_group": "I4mm", "property": "Pockels effect", "method": {"name": "r²SCAN perturbation theory for χ⁽²⁾, the Raman tensors and the Born charges, and r²SCAN+rVV10 finite displacements for the vibrations at Γ, in a clamped cell at 0 K and at low optical frequency", "program": "The DFT code, with our own scripts for combining those by Veithen, Gonze and Ghosez's formula", "known_error": "In our tests on three crystals whose gaps in r²SCAN are under 1.5 eV, CdSe's r was 0.9 times the measured one, GaAs's 1.4 times, and CuCl's had the wrong sign."}, "notes": ["r is in Voigt's notation, with x, y and z along a, b and c. Symmetry gives the entries that aren't listed, and all change sign in the inverted crystal.", "Each largest value is over all polarisations of the light and directions of the field. The field's sense, which isn't given, is the one that makes r positive, and its parts' signs follow that.", "A field E changes the refractive index n by −n³rE/2.", "The values leave out spin–orbit coupling.", "The remaining notes are on the crystal's structure and ground state.", "Without spin–orbit coupling, a narrow gap in r²SCAN+rVV10 of a compound of Sb, Te, Hg or Tl can be too wide as well as too narrow.", "With spin–orbit coupling a gap in r²SCAN+rVV10 is usually too narrow, so it needn't be nearer the real one than the gap without."], "structure": {"cell": {"a": 5, "c": 17.686}, "sites": [["Ba", "2a", 0, 0, 0], ["Sr", "2a", 0, 0, 0.3366], ["Sr", "4b", 0, 0.5, 0.1767], ["Sb", "2a", 0, 0, 0.5397], ["Sb", "2a", 0, 0, 0.8085], ["O", "2a", 0, 0, 0.1905]], "relaxed_in": "r²SCAN+rVV10", "starting_structure": "a calculated one, made by putting other elements into a structure from the Materials Project or the Crystallography Open Database and relaxing it with the learned potential PET-OMat"}, "values": {"largest_r_pm_per_V": 3.29, "largest_n3r_pm_per_V": 61.0, "largest_n3r_over_the_permittivity_along_the_field_pm_per_V": 3.74, "of_the_largest_r": {"light_polarised": "along c", "field": "along c", "electrons_part_pm_per_V": 1.14, "ions_part_pm_per_V": 2.15, "clamped_permittivity_along_the_field": 16.3, "vibrations_that_give_most": [{"frequency_cm-1": 250, "part_pm_per_V": 0.98, "kinetic_energy": "81% on O and 15% on Sr"}, {"frequency_cm-1": 87, "part_pm_per_V": 0.66, "kinetic_energy": "68% on Ba, 13% on Sb and 10% on Sr"}, {"frequency_cm-1": 126, "part_pm_per_V": 0.44, "kinetic_energy": "83% on Sb and 11% on Sr"}]}, "of_the_largest_n3r": {"light_polarised": "at θ = 90° from z, at any φ", "field": "along c", "refractive_index": 2.753, "r_pm_per_V": 2.92, "electrons_part_pm_per_V": 0.91, "ions_part_pm_per_V": 2.02, "vibrations_that_give_most": [{"frequency_cm-1": 87, "part_pm_per_V": 1.46, "kinetic_energy": "68% on Ba, 13% on Sb and 10% on Sr"}, {"frequency_cm-1": 126, "part_pm_per_V": 0.29, "kinetic_energy": "83% on Sb and 11% on Sr"}]}, "r_pm_per_V": {"r33": 3.29, "r13": -2.92, "r51": -2.38}, "electrons_parts_pm_per_V": {"r33": 1.14, "r13": -0.91, "r51": -0.98}, "ions_parts_pm_per_V": {"r33": 2.15, "r13": -2.02, "r51": -1.4}, "refractive_indices_for_light_polarised": {"across c": 2.753, "along c": 2.641}}, "ground_state": {"method": "r²SCAN+rVV10", "program": "dft", "energy_above_hull_meV_per_atom": 0, "magnetic_order": "none"}, "notes_on_the_results": {"notes": ["The electrons' response keeps r²SCAN's own gap, which is about 1.1 eV on its k-mesh, though a mesh can miss the band edges. The cell is clamped, as above its acoustic resonances, so the part that a piezoelectric strain adds is left out.", "The ratio of n³r to the clamped permittivity along the field is largest for about the same light and field as n³r. That permittivity is 16.3."]}, "run_times": {"this_property": ["r²SCAN DFPT Raman tensors and χ⁽²⁾ with their ground state (7 atoms, 5×5×5 k-mesh, 13×13×13 k-mesh for the density and further k-points of its own for the field's response): 11 min on 16 vCPUs (Intel Xeon).", "r²SCAN+rVV10 finite-difference Γ-point phonons with their ground state (7 atoms, 100 k-points): 40 s on 16 vCPUs (AMD EPYC).", "r²SCAN DFPT permittivity and Born charges with their ground state (7 atoms, 100 k-points, further k-points of its own for the field's response): 35 s on 16 vCPUs (AMD EPYC).", "Together these used 3.3 vCPU-hours."]}}